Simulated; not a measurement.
{"formula": "C16H12CdN2O8", "space_group": "P2/c", "property": "refractive index and optical absorption", "method": {"name": "r²SCAN+rVV10 by independent particles, moved to HSE06's gap, without excitons, local fields, phonons or spin–orbit coupling", "program": "dft", "known_error": "In our tests on 54 crystals with direct gaps over 1.2 eV, it missed the refractive index measured below the gap by 3% on average, while Abbe numbers were about a quarter too high, and absorption near the edge was often only half the measured."}, "notes": ["Local fields would lower the index and the absorption most for light polarised perpendicular to its layers. In our tests on four layered semiconductors, that index less the one within the layers was 0.2 to 0.6 too high, so a large birefringence may be half the real one, and a small one many times too small or of the wrong sign.", "The onsets share the error of HSE06's gap. In our tests on 150 semiconductors to which it gave 1 to 4 eV, HSE06 missed the measured gap by 0.3 eV on average, and was up to about 1 eV too narrow in ionic ones.", "The remaining notes are on the crystal's structure and ground state.", "The gap in r²SCAN+rVV10 is typically 20 to 30% too narrow, by our tests."], "caution": "The crystal's structure or ground state is in some doubt; see the notes after the results.", "structure": {"cell": {"a": 8.092, "b": 7.826, "c": 13.348, "beta": 104.84}, "sites": [["N", "4g", 0.3601, 0.1689, 0.0845], ["H", "4g", 0.1408, 0.312, 0.0322], ["H", "4g", 0.1862, 0.0343, 0.97], ["H", "4g", 0.2419, 0.2992, 0.3078], ["H", "4g", 0.2973, 0.4092, 0.5802], ["H", "4g", 0.3609, 0.0878, 0.5446], ["H", "4g", 0.4172, 0.0325, 0.3558], ["Cd", "2e", 0, 0.8015, 0.25], ["C", "4g", 0.1596, 0.0549, 0.617], ["C", "4g", 0.2674, 0.0111, 0.0474], ["C", "4g", 0.2766, 0.3195, 0.0686], ["C", "4g", 0.3521, 0.3726, 0.8448], ["C", "4g", 0.3653, 0.4702, 0.0942], ["C", "4g", 0.3776, 0.3073, 0.3434], ["C", "4g", 0.4582, 0.4651, 0.3644], ["C", "4g", 0.4714, 0.1598, 0.3691], ["O", "4g", 0.075, 0.1882, 0.5855], ["O", "4g", 0.1619, 0.0204, 0.2002], ["O", "4g", 0.1956, 0.3975, 0.8016], ["O", "4g", 0.4239, 0.2348, 0.8746]], "relaxed_in": "r²SCAN+rVV10", "starting_structure": "a measured one from the Crystallography Open Database"}, "values": {"refractive_index_at_long_wavelengths": 1.7, "electronic_permittivity": 2.88, "refractive_index_at_589_nm": 1.73, "refractive_index_at_589_nm_by_polarisation": {"at 11° from c": 1.54, "at 26° from a": 1.8, "along b": 1.84}, "birefringence_at_long_wavelengths": 0.273, "birefringence_at_589_nm": 0.305, "abbe_number": 26, "onset_of_direct_absorption_at_1_per_μm_eV": 4.01, "onset_above_band_gap_eV": 0.06, "onset_of_direct_absorption_at_10_per_μm_eV": 4.56, "direct_absorption_at_589_nm_per_μm": 0, "efficiency_of_an_ideal_solar_cell_0.5_μm_thick_by_direct_absorption_percent": 0.0}, "ground_state": {"method": "r²SCAN+rVV10", "program": "dft", "energy_above_hull_meV_per_atom": 219, "magnetic_order": "none"}, "notes_on_the_results": {"notes": ["Every transition is moved up by 1.19 eV, which makes the least direct gap 3.95 eV, as in HSE06. That is also its band gap.", "The transition across r²SCAN+rVV10's least direct gap, at Γ, is weak: its Kane energy 2|p|²/m is 0.02 eV, as a mean over polarisations. That is summed over the 4 transitions within about 0.03 eV of the lowest. The first transition at that point whose mean Kane energy is 1 eV or more lies 1.64 eV higher.", "Some polarisation reaches 1 per μm at 3.99 eV, and at 4.47 eV all of them do, a spread of 0.48 eV. The first polarisation lies along b and the last perpendicular to the ab plane, 90° apart. In between, the strongest absorption falls back to 1.7 per μm, at 4.36 eV.", "Up to 11 eV, the mean ε₂, smoothed by 0.1 eV, has 6 peaks, of which the lowest in energy and the most prominent are 0.77 at 4.6 eV, 2.3 at 5.4 eV, 2.6 at 6.0 eV and 3.2 at 8.0 eV.", "The remaining notes are on the crystal's structure and ground state.", "Its cell's c ends 7% shorter than in the measured structure from which it began. The calculation leaves out thermal and zero-point expansion."]}, "run_times": {"this_property": ["HSE06 single point with band energies (78 atoms, 12 k-points, bands at 9 k-points): 74 s on 32 vCPUs (AMD EPYC).", "r²SCAN+rVV10 single point with independent-particle optics (78 atoms, 24 k-points, 12-point k-mesh for the optics, 348 bands, k·p interpolation between the k-points): 55 s on 16 vCPUs (AMD EPYC).", "r²SCAN+rVV10 single point with independent-particle optics (78 atoms, 24 k-points, 1 k-point for the optics, 111 empty bands): 40 s on 16 vCPUs (AMD EPYC).", "Together these used 65 vCPU-minutes."]}}